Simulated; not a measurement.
{"formula": "Y5Mg4Al", "space_group": "P4/mmm", "property": "surface energy and work function", "of": {"face": "(1 0 1)", "termination": "YMg, with YMg at 0.75 Å and YAl at 1.48 Å beneath it as cut"}, "method": {"name": "r²SCAN on a slab", "program": "dft", "known_error": "In our r²SCAN tests on four faces of Fe and Ni, work functions were 0.25 to 1.0 eV too low, and Fe's mean surface energy matched measurement; other magnets' are untested."}, "notes": ["The slab was started in the crystal's magnetic order, and no other was tried at the face.", "The surface stress is rough: in our test on one face of a metal, it went from 0.8 to 1.9 N/m with the mesh and the thickness.", "The cut breaks 21.9 Y–Mg (3.28 to 3.30 Å), 8.2 Y–Y (3.49 to 3.74 Å) and 5.5 Y–Al (3.17 Å) bonds per nm², for the two new faces together.", "The slab is bare and stoichiometric. A learned potential (PET-OMat) chose its cut and starting positions, from which r²SCAN relaxed it. A reconstruction may have been missed, and no other thickness was tried."], "caution": "The crystal's structure or ground state is in some doubt; see the notes after the results.", "structure": {"cell": {"a": 3.74, "c": 19.149}, "sites": [["Y", "1a", 0, 0, 0], ["Y", "2g", 0, 0, 0.2054], ["Y", "2g", 0, 0, 0.4089], ["Mg", "2h", 0.5, 0.5, 0.1029], ["Mg", "2h", 0.5, 0.5, 0.3065], ["Al", "1d", 0.5, 0.5, 0.5]], "relaxed_in": "r²SCAN", "starting_structure": "a calculated one from the Alexandria database", "slab": {"atoms": 30, "thickness_A": 11.0, "surface_cell": {"a": 3.74, "b": 19.51, "gamma": 90.0}}}, "values": {"surface_energy_J_per_m2": 1.14, "work_function_eV": 3.17, "tensile_surface_stress_averaged_over_directions_N_per_m": 1.3, "outer_atoms_move_out_from_slab_middle_A": {"Mg": 0.17, "Y": -0.3}}, "ground_state": {"method": "r²SCAN", "program": "dft", "energy_above_hull_meV_per_atom": 9, "magnetic_order": "ferromagnetic", "kind_of_order_is_decided_in_this_method": false}, "notes_on_the_results": {"notes": ["The remaining notes are on the crystal's structure and ground state.", "The magnetic order is undecided, since the lowest states are too close to rank with confidence. DFT often gives a metal weak moments that the real one lacks, so this one's may not be real."]}, "run_times": {"this_property": ["The learned potential PET-OMat, first guess at the structure, which DFT may not use (10 atoms): 9 s on 4 vCPUs (Intel Xeon).", "The learned potential PET-OMat, screening and relaxations of candidate slabs, 3 runs (at most 96 atoms): from 33 s (1 face) to 2.6 min (15 faces) on 16 vCPUs, summing to 3.8 min.", "r²SCAN relaxation in a fixed cell, 4 runs (spin-polarised, cell with vacuum): from 15 s (10 atoms, 100 k-points, 4 steps) to 5.2 min (30 atoms, 20 k-points, 6 steps) on 16 vCPUs, summing to 9.6 min.", "r²SCAN single point, 7 runs (spin-polarised): from 15 s (10 atoms, 900 k-points) to 4.5 min (30 atoms, 45 k-points, cell with vacuum) on 16 vCPUs, summing to 9.6 min.", "Together these used 6.1 vCPU-hours.", "These runs were for 4 cuts of its faces together."]}}